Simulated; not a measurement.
{"formula": "CaIrZnGe2", "space_group": "I-4m2", "property": "Mössbauer parameters", "of": {"nucleus": "193Ir"}, "method": {"name": "r²SCAN", "program": "dft", "known_error": "These runs use's own PAW data, which differ from the ground state's."}, "notes": ["Spin–orbit coupling is left out, which can move the gradients at and beside Ir. In our tests it moved some heavy elements' by next to nothing, and Bi's in Bi₂Se₃ by over half."], "values": {"sites": {"Ir": {"isomer_shift_mm_per_s": -0.4, "quadrupole_splitting_mm_per_s": -1.15, "Vzz_1e21_V_per_m2": -7.49, "asymmetry": 0, "Vzz_axis": "along c"}}}, "structure": {"cell": {"a": 4.11, "c": 10.756}, "sites": [["Ca", "2a", 0, 0, 0], ["Ir", "2c", 0, 0.5, 0.25], ["Zn", "2d", 0, 0.5, 0.75], ["Ge", "4e", 0, 0, 0.3816]], "relaxed_in": "r²SCAN", "starting_structure": "a calculated one from the Alexandria database"}, "ground_state": {"method": "r²SCAN", "program": "dft", "energy_above_hull_meV_per_atom": 90, "magnetic_order": "none"}, "notes_on_the_results": {"notes": ["The parameters are for atoms at rest. Velocities are for the γ ray of 73 keV. The splitting has the sign of eQVzz, for the ground level's tabulated quadrupole moment Q of +751 mb (Stone, IAEA, INDC(NDS)-0833, 2021).", "By Löwdin's projections in the DFT code, Ir's d orbitals hold 8.24 electrons, and dxy + dx²−y² − (dxz + dyz)/2 − dz² is +0.07, with z along the axis of Vzz. These counts move charge from anions to cations, so they compare only between sites with like neighbours, and to about 0.03 electron. A positive imbalance makes Vzz more positive, but uneven p orbitals, which aren't counted, often outweigh it.", "The isomer shift is against Ir metal, from the density at the nucleus by a straight line that is fitted to the measured shifts of 7 sites. So few sites make the known error itself unsure, and five of them are complex ions, which we calculated in salts of our own choice."]}, "run_times": {"this_property": ["r²SCAN single point with electric field gradients (5 atoms, 4,608 k-points): 79 s on 4 vCPUs (Intel Xeon).", "r²SCAN single point with electric field gradients on a coarser k-mesh as a check (5 atoms, 2,048 k-points): 31 s on 4 vCPUs (Intel Xeon).", "r²SCAN single point (5 atoms, 972 k-points): 29 s on 4 vCPUs (Intel Xeon).", "Together these used 9.3 vCPU-minutes."]}}